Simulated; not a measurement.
{"formula": "Li2SrPuCl8", "space_group": "P-1", "property": "electric field gradients and quadrupole couplings", "method": {"name": "r²SCAN+U (U = 1 eV on Pu)", "program": "dft", "known_error": "In our tests on 74 crystals, none a known magnet or with a U, 83 quadrupole couplings lay typically 10% from the measured ones, but small ones can be far off, and in four salts with nearly degenerate d orbitals Fe's Mössbauer splittings were mostly 1.6 to 3 times too large."}, "notes": ["The gradients are for atoms at rest. Vzz is the tensor's principal value of largest size. A coupling is the size of eQVzz/h, for the isotope's tabulated quadrupole moment Q (Stone, IAEA, INDC(NDS)-0833, 2021). A site's number counts its element's sites in the structure's order.", "Spin–orbit coupling is left out, which can move the gradients at and beside Pu. In our tests it moved some heavy elements' by next to nothing, and Bi's in Bi₂Se₃ by over half.", "The gradients are those of the magnetic state, whose order, uneven filling of the orbitals or slight distortion can give a site a gradient or an asymmetry that the structure's symmetry forbids. Where it makes a site's atoms differ, the largest is given. An NQR line leaves out the hyperfine field of that order, which would split it.", "The remaining notes are on the crystal's structure and ground state.", "r²SCAN+U can choose the wrong magnetic order, or give one to a crystal that really has none."], "caution": "Some of these results are doubtful; see the notes after them.", "values": {"sites": {"Li": {"Vzz_1e21_V_per_m2": 0.094, "asymmetry": 0.4, "isotope": "7Li", "quadrupole_coupling_size_MHz": 0.091, "highest_NQR_line_MHz": 0.047}, "Sr": {"Vzz_1e21_V_per_m2": 5.68, "asymmetry": 0.98, "isotope": "87Sr", "quadrupole_coupling_size_MHz": 41.9, "highest_NQR_line_MHz": 6.41}, "Pu": {"Vzz_1e21_V_per_m2": null}, "Cl1": {"Vzz_1e21_V_per_m2": 6.3, "asymmetry": 0.8, "Vzz_axis": "towards a neighbouring Pu", "isotope": "35Cl", "quadrupole_coupling_size_MHz": 12.4, "highest_NQR_line_MHz": 6.86}, "Cl2": {"Vzz_1e21_V_per_m2": 6.44, "asymmetry": 0.78, "Vzz_axis": "towards a neighbouring Pu", "isotope": "35Cl", "quadrupole_coupling_size_MHz": 12.7, "highest_NQR_line_MHz": 6.98}, "Cl3": {"Vzz_1e21_V_per_m2": 6.84, "asymmetry": 0.56, "Vzz_axis": "towards a neighbouring Pu", "isotope": "35Cl", "quadrupole_coupling_size_MHz": 13.5, "highest_NQR_line_MHz": 7.1}, "Cl4": {"Vzz_1e21_V_per_m2": -2.99, "asymmetry": 0.19, "Vzz_axis": "at 84° to its shortest bond (to Li)", "isotope": "35Cl", "quadrupole_coupling_size_MHz": 5.9, "highest_NQR_line_MHz": 2.97}}}, "structure": {"cell": {"a": 6.165, "b": 6.275, "c": 8.562, "alpha": 86.91, "beta": 86.21, "gamma": 88.23}, "sites": [["Li", "2i", 0.4591, 0.4696, 0.1991], ["Sr", "1a", 0, 0, 0], ["Pu", "1b", 0, 0, 0.5], ["Cl", "2i", 0.2275, 0.8198, 0.7243], ["Cl", "2i", 0.2339, 0.8253, 0.268], ["Cl", "2i", 0.2594, 0.3137, 0.4625], ["Cl", "2i", 0.2913, 0.3397, 0.9847]], "relaxed_in": "r²SCAN+U (U = 1 eV on Pu)", "starting_structure": "a calculated one from the Alexandria database"}, "ground_state": {"method": "r²SCAN+U", "program": "dft", "energy_above_hull_meV_per_atom": 49, "magnetic_order": "ferromagnetic", "kind_of_order_is_decided_in_this_method": false}, "notes_on_the_results": {"notes": ["In 10²¹ V/m², Vzz comes out as −30.4 (asymmetry 0.48) at Pu. That isn't given as a value, since the f shell may be partly filled, and this calculation can't be relied on for which of its orbitals are filled.", "By Löwdin's projections, Cl1's p orbital along the axis of Vzz holds 1.74 electrons, and the two across it 1.83 each on average; Cl2's p orbital along the axis of Vzz holds 1.73 electrons, and the two across it 1.84 each on average; Cl3's p orbital along the axis of Vzz holds 1.71 electrons, and the two across it 1.84 each on average. These counts move charge from anions to cations, so they compare only between sites with like neighbours, and to about 0.03 electron. In our tests an imbalance of under 0.2 electron followed the gradient poorly.", "Where the asymmetry is near 1, Vzz's sign and axis say little.", "The remaining notes are on the crystal's structure and ground state.", "The crystal's relaxation began in space group P2/m with 12 atoms in the primitive cell, and didn't keep that symmetry.", "The ground state's moments on plutonium are the spins alone, without the orbital moments that spin–orbit coupling brings. The real moments on plutonium, and their order, may be quite different, or they may vanish.", "The magnetic order is undecided, since the lowest states are too close to rank with confidence.", "The electrons with a U may settle in several states, and this is the lowest that a search found in this cell. An order of f orbitals can distort a crystal far more here than it really does."]}, "run_times": {"this_property": ["r²SCAN+U single point with electric field gradients (12 atoms, 120 k-points, spin-polarised): 35 s on 16 vCPUs (Intel Xeon).", "r²SCAN+U single point (12 atoms, 120 k-points, spin-polarised): 51 s on 16 vCPUs (Intel Xeon).", "Together these used 23 vCPU-minutes."]}}